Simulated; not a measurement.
{"step": "Rh(EtCp)(chd)* → Rh(EtCp)* + chd*", "covered_by": "O*, 12 in the cell, or 7.6 a nm²", "abbreviations": {"EtCp": "ethylcyclopentadienyl, C7H9", "chd": "1,3-cyclohexadiene, C6H8"}, "face": "Rh(111)", "about": "Part of a network of reactions for the thermal atomic layer deposition of Rh on itself. The slab was cut from the crystal at rev-vdW-DF2's lattice (a = 3.811 Å), and is 6.6 Å thick, with its lowest 50% of atoms held. In rev-vdW-DF2's tests of this slab with Cl, CO and an adatom, a finer k-mesh than the energies' moved an energy of adsorption by up to 0.01 eV (0.6%), a wider cell (where the site was the same) by 0.04 eV (2.1%), and more held layers by 0.06 eV (3.0%), where the percentages are of those energies' mean size. The clean slab has no moment in rev-vdW-DF2, but r²SCAN+rVV10 has a magnetic state that is 3 meV an atom lower, which isn't used.", "method": "Plane-wave PAW DFT in our DFT code. rev-vdW-DF2 made the structures and vibrations, from starts that learned potentials proposed, and r²SCAN+rVV10, optB88-vdW and RPBE are single points on those structures. optB88-vdW is close kin to rev-vdW-DF2, so their agreement shows little. RPBE has no dispersion, so it binds large fragments too weakly, to the slab and to each other. A star marks what is adsorbed. Energies are electronic, with no zero-point energy unless they say so. PET-MAD ran with D3 dispersion. The slab is Rh100, with its lowest 50 atoms held, in a cell of 1.57 nm² by 27.5 Å, with a dipole correction. Its k-mesh is 2×2 shifted for structures and 3×3 for energies, which are extrapolated from a Gaussian smearing of 0.2 eV. Each energy had a search for lower electronic states. rev-vdW-DF2's also tested for a magnet, and the other methods have spin only where it found one. In a bond or a structure the slab's atoms are marked (s) and the layer's (l), and z is from the slab's highest atom under the layer alone. Atoms count as bonded within 1.22 times the sum of their covalent radii plus 0.1 Å, and hollows of different stacking aren't told apart. Wavenumbers are with the slab held still, so by the reduced mass the stretch of a bond to one of its atoms is too low, by up to about half where that atom is much the lighter. The layer is held still too, so the stretch of a heavy atom's bond to one of its light atoms can be several times too low. The layer's copies are spectators, and whatever the equation names is added to them. Every structure has that same count, which stay whole on the slab but are arranged anew, and its energy is taken against the layer alone, as its own search arranged it, which needn't be the lowest way. What is added can squeeze the spectators into the rest of a small cell, which can cost more than on a wide face at this coverage. Only a metal atom that is added, bare or in a complex, may bond to spectators, and not if one of its ligands is their like. Any other bond to one counts as another species, and so as another step. Whether such a layer would form, or last at a process's temperature, isn't tested here. Each reactant and product is at its lowest found, in a cell of its own with the whole layer. But Rh(EtCp)(chd)* was sought by landing the free molecule, so a lower form may lie behind a barrier. A path may pass through such a form, and the values still count from the given one.", "the_layer_alone_in_rev-vdW-DF2": {"copies_by_their_bonds": {"O to 3 Rh": 12}}, "search": "The learned potential PET-MAD began 32 scans, tried tops in 48 further arrangements of the spectators, and refined the lowest. DFT tried 2 of its lowest paths, and a lower one may exist. Moves between sites, of the spectators too, are taken to be faster than the step.", "known_errors": ["Against 15 barriers of small molecules on Ru, Rh, Ir and NiAl, derived from measurements (three are those of functionals that match molecular beams, one of them RPBE), the mean absolute error was 0.41 eV (46% of the mean size) in rev-vdW-DF2, 0.50 (55%) in r²SCAN+rVV10, 0.35 (39%) in optB88-vdW and 0.16 (18%) in RPBE. On average rev-vdW-DF2 put the 7 from the gas 0.56 eV (77%) too low, the 5 splittings on the surface 0.29 eV (31%) too low and the 3 recombinations 0.28 eV (22%) too high. In rev-vdW-DF2, 29 differences between them of over 0.2 eV (0.87 on average) were 58% off, and 86% had the right sign. So rev-vdW-DF2 missed our pass mark (0.2 eV and 25%, with differences under 50% off and 85% right in sign). RPBE met it. Trends between faces are barely tested. No measured case had a halogen, a precursor or a large ligand, or was on Mo or a silicide.", "In all 26 whole reactions that were checked against tabulated enthalpies (of metal halides, carbonyls and RuO₄), all four methods put the way from the gaseous precursor to the film too far uphill, by a mean 1.6 to 1.9 eV a molecule (47% to 57% of the mean size). Their spread doesn't show this error, and how it's shared among the steps is unknown.", "That check is of clean faces. Among spectators only two values were checked, water's binding among O on Ru and CO's barrier to burning among O on Rh (with 0.44 of a layer, against the measured 0.5), and the mean absolute error was 0.18 eV (20% of the mean size) in rev-vdW-DF2, 0.33 (37%) in r²SCAN+rVV10, 0.18 (21%) in optB88-vdW and 0.27 (30%) in RPBE. These are too few for a pass.", "A lower arrangement may exist. A fragment that is no step's reactant has seldom had such a start.", "Of 161 random states and tops on covered faces, a search twice as long from another seed found one lower by over 0.1 eV for 29 (18%), by 1.12 eV at most, and only a higher one for 25. It found one for 1 of the 2 that had none.", "In 14 random cases with no spin in the narrower cells, VASP's r²SCAN+rVV10 gave the saddles' heights over their two ends within 0.008 eV of this program's on average (1.0% of their mean size), and 0.04 eV at worst."], "outcome": "The top is a saddle that was converged on DFT's forces, with a negative curvature along its mode. DFT relaxations from its two sides gave the structures before and after it. Those could stop at 0.05 eV/Å, so either may be a shelf and no true minimum. It's the highest point of a path of several stages, not all of which DFT followed.", "top_above_the_reactants_eV": {"covered": {"rev-vdW-DF2": 0.89, "r²SCAN+rVV10": 0.74, "optB88-vdW": 0.74, "RPBE": 1.62, "range": "0.88 eV, 88% of their mean size (0.15 eV without RPBE)"}}, "top_above_the_free_molecule_eV": {"covered": {"rev-vdW-DF2": -0.35, "r²SCAN+rVV10": -0.68, "optB88-vdW": -0.78, "RPBE": 1.6, "range": "2.38 eV, 279% of their mean size (0.43 eV without RPBE)", "signs": "differ, but only by RPBE's"}}, "rates": {"about": "By transition-state theory, at kT/h over the highest in free energy of the top and the two sides, with no tunnelling, diffusion or count of equivalent paths. Where two fragments meet, a constant is per site, and is to be multiplied by both coverages. The adsorbate's atoms vibrate harmonically on a rigid slab, with imaginary modes and those under 50 cm⁻¹ raised to that, which understates the entropy of what is loosely bound. They leave out the layer's own vibrations and the entropy of its arrangements. The products apart have no energy here, so no rise to them is counted.", "°C": [200, 300, 400], "forward": {"rev-vdW-DF2_zero_point_change_to_the_top_eV": 0.01, "rev-vdW-DF2_prefactor_over_the_top_at_300_°C_per_s": "1.0e+12", "log10_rate_constant_per_s": {"rev-vdW-DF2": [2.4, 4.1, 5.3], "r²SCAN+rVV10": [3.9, 5.4, 6.4], "optB88-vdW": [4.0, 5.4, 6.4], "RPBE": [-5.4, -2.4, -0.2], "range": [9.4, 7.8, 6.6], "range_without_RPBE": [1.6, 1.3, 1.1]}}, "from_the_gas": {"about": "Of an ideal gas that is trapped at every collision, and then either leaves or takes this step, on 15 sites a nm². It assumes a free way to where the path begins, which may be a ready hole in the layer, so the real chance may be orders of magnitude lower.", "collisions_per_site_and_s_at_10_Pa": [4900.0, 4400.0, 4100.0], "log10_chance_per_collision_if_the_way_in_is_free": {"rev-vdW-DF2": [-2.7, -3.0, -3.3], "r²SCAN+rVV10": [-0.1, -0.4, -0.9], "optB88-vdW": [0.0, -0.1, -0.3], "RPBE": [-23.4, -20.2, -17.9], "range": [23.4, 20.1, 17.6], "range_without_RPBE": [2.7, 2.9, 3.0]}}}, "in_rev-vdW-DF2": {"apart": {"Rh(EtCp)(chd)*": "no bond to the slab"}, "along_the_path": {"before": {"eV_against_the_top_on_the_structures_mesh": -0.57, "parting_Rh1–C22_Å": 2.28, "bonded": "no bond to the slab; Rh to a spectator's O"}, "top": {"eV_against_the_top_on_the_structures_mesh": 0.0, "parting_Rh1–C22_Å": 2.9, "bonded": "Rh to 1 Rh; Rh to a spectator's O"}, "after": {"eV_against_the_top_on_the_structures_mesh": -1.0, "parting_Rh1–C22_Å": 5.48, "bonded": "Rh to 3 Rh; Rh to a spectator's O"}}, "at_the_top": {"bonds_to_the_slab_Å": {"Rh1–Rh(s)": [2.94]}, "own_bonds_Å": {"C2–C6": 1.53, "Rh1–C9": 2.2, "C6–C9": 1.5, "Rh1–C10": 2.17, "C9–C10": 1.44, "Rh1–C12": 2.2, "C10–C12": 1.43, "Rh1–C14": 2.21, "C12–C14": 1.42, "Rh1–C16": 2.19, "C9–C16": 1.43, "C14–C16": 1.44, "C18–C20": 1.45, "C20–C22": 1.37, "C22–C24": 1.49, "C24–C27": 1.52, "C18–C30": 1.35, "C27–C30": 1.49}, "bader_charge_e": 1.08, "bader_charges_e": {"Rh1": 0.62, "C2": 0.03, "C6": 0.07, "C9": -0.05, "C10": -0.07, "C12": -0.04, "C14": -0.07, "C16": -0.09, "C18": -0.02, "C20": -0.04, "C22": -0.07, "C24": 0.04, "C27": 0.04, "C30": -0.01}, "work_function_eV": {"the_layer_alone": 6.37, "with_it": 4.43}, "wavenumbers_cm-1": "64i 49 52 63 74 80 88 94 104 114 123 136 178 192 227 246 270 304 315 326 376 426 493 516 523 544 566 623 660 754 758 763 798 807 854 865 885 900 907 908 937 947 979 981 995 1002 1013 1033 1046 1055 1065 1082 1129 1146 1175 1190 1216 1233 1246 1295 1314 1327 1345 1364 1367 1379 1381 1386 1407 1408 1415 1445 1449 1463 1519 1612 2782 2847 2901 2939 2960 2982 3006 3023 3025 3076 3094 3105 3137 3142 3149 3170 3201", "to_the_nearest_spectators_Å": ["Rh1–O(l) 2.00", "H11–O(l) 1.94", "H11–O(l) 2.26"]}}, "notes": ["Rh(EtCp)(chd)* is bound differently on the clean face (C to 1 Rh (×4)), so the two faces' values are of unlike states."], "doubts": ["The barrier to getting through the layer from the gas has no estimate here, and may be what limits this step.", "Some of these results are doubtful; see the notes after them."], "notes_on_the_results": {"doubts": ["Rh(EtCp)(chd)* has a moment, but r²SCAN+rVV10 would make the whole slab a magnet. So that method ran without spin, and its energy includes rev-vdW-DF2's change with spin, of -0.01 eV.", "Rh(EtCp)(chd)* has no bond to the surface, but a Bader charge of +0.59 e in rev-vdW-DF2. The energy of such a transfer of charge depends on the cell's area, and these functionals tend to overstate it."]}, "run_times": ["a search for a fragment's layers with the learned potential PET-MAD (133 atoms): 1,316 s on 16 vCPUs (AMD EPYC).", "anneals by molecular dynamics, and relaxations with a learned potential, and not DFT (112 atoms): 91 s on one shared H100.", "relaxations with a learned potential, and not DFT (112 atoms): 1 s on one shared H100.", "rev-vdW-DF2 relaxation of a slab in our DFT code, 4 runs (112 atoms): 83 to 113 s each on 16 vCPUs (AMD EPYC).", "rev-vdW-DF2 single point on a slab in our DFT code, with a search for lower electronic states, 3 runs (112 atoms): 72 to 828 s each on 16 vCPUs (AMD EPYC).", "a search for a fragment's poses with the learned potential PET-MAD (131 atoms): 1,600 s on 16 vCPUs (AMD EPYC).", "a search for a step's saddles with the learned potential PET-MAD, 2 runs (131 to 143 atoms): 4,708 to 7,270 s each on 16 vCPUs (AMD EPYC, Intel Xeon).", "a search for a fragment's poses among spectators with the learned potential PET-MAD (143 atoms): 718 s on 16 vCPUs (Intel Xeon).", "rev-vdW-DF2 search for a saddle and its ends in our DFT code, with the learned potential PET-MAD choosing the steps (143 atoms): 14,078 s on 16 vCPUs (AMD EPYC).", "r²SCAN+rVV10 single point on a slab in our DFT code, with a search for lower electronic states, 2 runs (112 to 143 atoms): 408 to 875 s each on 16 vCPUs (AMD EPYC, Intel Xeon).", "optB88-vdW single point on a slab in our DFT code, with a search for lower electronic states, 2 runs (112 to 143 atoms): 104 to 199 s each on 16 vCPUs (AMD EPYC).", "RPBE single point on a slab in our DFT code, with a search for lower electronic states, 2 runs (112 to 143 atoms): 100 to 106 s each on 16 vCPUs (AMD EPYC).", "rev-vdW-DF2 single point on a slab in our DFT code, with a search for lower electronic states (143 atoms): 1,048 s on 32 vCPUs (Intel Xeon).", "a run of our DFT code that needed more memory, 6 runs (143 atoms): 710 to 2,874 s each on 16 vCPUs (AMD EPYC, Intel Xeon).", "rev-vdW-DF2 force constants of an adsorbate by finite differences in our DFT code, 6 runs (143 atoms): 1,277 to 2,295 s each on 32 vCPUs (AMD EPYC, Intel Xeon)."]}